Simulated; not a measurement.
{"formula": "Cs2Ni3S4", "space_group": "P6_3/mmc", "property": "point defect", "of": {"defect": "S vacancy", "site": ["S", "4e", 0, 0, 0.1548]}, "method": {"name": "HSE06 supercell at one k-point, with the atoms held where r²SCAN+rVV10 left them after a search in PBEsol, and corrected for its size", "program": "VASP 6.6.1, with our DFT code for the band gap and the permittivities, and pydefect 0.10.1 for the correction", "known_error": "Seven anion vacancies' levels were 0.5 eV from measured ones on average."}, "notes": ["The remaining notes are on the crystal's structure and ground state.", "The gap in r²SCAN+rVV10 is typically 20 to 30% too narrow, by our tests."], "caution": "Some of these results are doubtful; see the notes after them.", "values": {"host_band_gap_eV": 2.38}, "structure": {"cell": {"a": 5.81, "c": 14.951}, "sites": [["Cs", "4f", "1/3", "2/3", 0.0877], ["Ni", "6h", 0.8337, 0.6674, 0.25], ["S", "4e", 0, 0, 0.1548], ["S", "4f", "1/3", "2/3", 0.6548]], "relaxed_in": "r²SCAN+rVV10", "starting_structure": "a calculated one from the Materials Project"}, "ground_state": {"method": "r²SCAN+rVV10", "program": "our DFT code", "energy_above_hull_meV_per_atom": 0, "magnetic_order": "none"}, "notes_on_the_results": {"notes": ["Charges from +2 to −2 were calculated, in a supercell of 54 atoms whose images lie 10.1 Å apart. There, at one mean-value k-point, away from Γ, VASP relaxed ten defect structures with PBEsol, and then, with r²SCAN+rVV10, the best at each charge that the defect held. A relaxation stops, often at its first step in the second functional, once it is predicted to gain under 4 meV more in the first or 8 meV in the second, and that gain is counted. One that runs out of steps may have up to 50 meV left. The size correction (after Kumagai and Oba) uses a static permittivity of 6.4 to 8.9 by axis. Of two sites it is on the one that is lowest at a charge of +2, by 0.16 eV in PBEsol. Its other charges were started only there, and on another site its levels may differ.", "VASP then ran HSE06 on three of the defect's structures and on the perfect cell, with the atoms held. Those are the states that were stable in r²SCAN or might become so, and the hybrid hasn't tested any other charge. The valence-band top is the perfect cell's highest level, moved by r²SCAN's step from its k-point to the true top, and the gap of 2.4 eV is HSE06's by our DFT code.", "As the Fermi level rises through the gap, the defect's charge goes from +1 to 0, then −1. (+1/0) lies 0.57 eV above the valence-band top and 1.81 eV below the conduction-band bottom. (0/−1) lies 1.47 eV above the valence-band top and 0.91 eV below the conduction-band bottom.", "Counting from the valence-band top, the study from r²SCAN+rVV10's energies, in the same gap, has (+1/0) at 0.70 eV; (0/−1) at 1.98 eV.", "At a charge of +1, with one unpaired electron and 84% of the atoms' spin on three Ni, its 3 nearest Ni (at first 2.20 Å away) move about 0.05 Å outwards. At a charge of 0, its 3 nearest Ni (at first 2.20 Å away) move about 0.05 Å outwards. At a charge of −1, with one unpaired electron and 90% of the atoms' spin on three Ni, its 3 nearest Ni (at first 2.20 Å away) move about 0.05 Å outwards.", "At a charge of −1, HSE06 leaves a force of 0.9 eV/Å, net of any in the perfect cell, on an atom, so that state might gain up to some tenths of an eV by relaxing.", "Another form of this crystal is 3 meV per atom lower, so this one may be unstable to a distortion that this supercell can't hold."]}, "run_times": {"this_property": ["Our DFT code, r²SCAN single point, 2 runs (18 atoms): 14 s (32 k-points) and 19 s (147 k-points) on 4 vCPUs (AMD EPYC).", "Our DFT code, r²SCAN single point with band energies, 3 runs (18 atoms, 32 k-points): from 10 s (bands at 33 k-points) to 11 s (bands at 42 k-points) on 16 vCPUs (AMD EPYC), summing to 31 s.", "Our DFT code, HSE06 single point with band energies (18 atoms, 50 k-points, bands at 3 k-points): 3.4 min on 16 vCPUs (AMD EPYC).", "Our DFT code, r²SCAN single point with band energies (18 atoms, 50 k-points, bands at 4 k-points): 12 s on 4 vCPUs (AMD EPYC).", "Our DFT code, r²SCAN DFPT Γ-point phonons, permittivity and Born charges with their ground state (18 atoms, 81 k-points, further k-points of its own for the field's response): 85 s on 16 vCPUs (AMD EPYC).", "pydefect, finite-size charge corrections, 13 runs: 2 to 3 s each on 4 vCPUs (AMD EPYC), summing to 34 s.", "Its runs, timed or not, include those on the perfect crystal, and the semilocal search for the defect's structures."]}}